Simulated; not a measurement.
{"formula": "YAgMgF6", "space_group": "P4_2nm", "property": "relaxed structure and formation energy", "method": {"name": "r²SCAN", "program": "dft", "known_error": "On oxides and halides in our tests, it missed measured formation enthalpies by 0.07 eV per atom and volumes by 1% on average. Its competing phases and elements may have used any of our builds. Put on one zero, their energies agreed within 0.13 meV per atom in nine of ten, but about one magnetic run in fifty ended in another state."}, "notes": ["A learned potential took the relaxation's first steps, and DFT finished it. No distortion of lower symmetry was looked for, except any that an order of spins or orbitals brings, so the crystal may be unstable against one.", "The hull is built from a list of measured and predicted phases of these elements, in the same method. Most of those were relaxed by a learned potential and then loosely by DFT, which in a few left the potential's cell as it was.", "In our tests the cohesive energies of 22 transition metals missed by 0.4 eV per atom on average, and a compound carries its elements' errors in proportion.", "A label such as F1 counts that element's sites, in the structure's order.", "The formation energy is relative to fcc Ag, hcp Y (ferromagnetic in r²SCAN, unlike the real metal; the moments lower that metal by about 40 meV per Y atom), hcp Mg and F₂ molecules.", "Our list of phases has no other structure of this formula, so none was compared.", "r²SCAN puts Cu's and Ag's filled d levels too high, so such a compound's gap is typically 1 to 2 eV too narrow, and can close."], "structure": {"cell": {"a": 5.111, "c": 10.054}, "sites": [["Ag", "2a", 0, 0, 0], ["Y", "2a", 0, 0, 0.3283], ["Mg", "2a", 0, 0, 0.6669], ["F", "4c", 0.1736, 0.1736, 0.5092], ["F", "4c", 0.2011, 0.2011, 0.8031], ["F", "4c", 0.2267, 0.2267, 0.1856]], "relaxed_in": "r²SCAN", "before_relaxation": {"source": "a calculated one from the Alexandria database", "space_group": "P4_2nm", "cell": {"a": 5.187, "c": 10.208}, "sites": [["Ag", "2a", 0, 0, 0], ["Y", "2a", 0, 0, 0.3284], ["Mg", "2a", 0, 0, 0.6676], ["F", "4c", 0.1725, 0.1725, 0.5087], ["F", "4c", 0.2023, 0.2023, 0.8029], ["F", "4c", 0.2264, 0.2264, 0.1871]]}}, "values": {"formation_energy_eV_per_atom": -3.444, "energy_above_hull_meV_per_atom": 92, "cohesive_energy_eV_per_atom": 5.0, "band_gap_eV": 3.4, "gap_is_direct": false, "least_direct_gap_eV": 3.59, "density_g_per_cm3": 4.24, "volume_Å3_per_atom": 14.59, "magnetic_order": "none", "dimensions_of_bonding": 3, "is_polar": true, "nearest_neighbours_Å": {"Mg–F": 1.98, "Y–F": 2.17, "Ag–F": 2.36}, "neighbours": {"Ag": "6 F (2 at 2.36, 2 at 2.46 and 2 at 2.48 Å) [AgF₆ octahedron, angles 73 to 102°]", "Y": "6 F (2 at 2.17, 2 at 2.18 and 2 at 2.21 Å) [YF₆ octahedron, angles 69 to 98°]", "Mg": "6 F (2 at 1.98, 2 at 2.00 and 2 at 2.02 Å) [MgF₆ octahedron, angles 77 to 95°]", "F1": "1 Mg at 2.02 Å, 1 Y at 2.21 Å and 1 Ag at 2.36 Å", "F2": "1 Mg at 2.00 Å, 1 Y at 2.17 Å and 1 Ag at 2.46 Å", "F3": "1 Mg at 1.98 Å, 1 Y at 2.18 Å and 1 Ag at 2.48 Å"}, "shortest_distances_of_other_pairs_Å": {"Ag–Y": 3.3, "Ag–Mg": 3.35, "Y–Mg": 3.4}, "lowest_mixture_of_other_formulas": [{"formula": "YAgF4", "space_group": "Pnma", "share_of_atoms": 0.667, "formation_energy_eV_per_atom": -3.386, "structure_is_by_analogy": true}, {"formula": "MgF2", "space_group": "P4_2/mnm", "share_of_atoms": 0.333, "formation_energy_eV_per_atom": -3.835, "structure_is_from": "the Materials Project"}], "energy_above_that_mixture_meV_per_atom": 92}, "notes_on_the_results": {"notes": ["Through its 6 F, Ag shares edges with 1 Y and 1 Mg, and corners with 4 Y and 4 Mg. Through its 6 F, Y shares edges with 1 Ag and 1 Mg, and corners with 4 Ag and 4 Mg. Through its 6 F, Mg shares edges with 1 Ag and 1 Y, and corners with 4 Ag and 4 Y.", "No moments survive from a start with parallel spins.", "The band gap is indirect, from R to Γ. The least direct gap lies at Γ."]}, "run_times": {"relaxation_and_ground_state": ["The learned potential PET-MAD, first guess at the structure, which DFT may not use (18 atoms): 24 s on 4 vCPUs (Intel Xeon).", "r²SCAN single point, 2 runs (18 atoms): 17 s (150 k-points) and 20 s (75 k-points, spin-polarised) on 4 vCPUs (AMD EPYC).", "r²SCAN relaxation (18 atoms, 75 k-points, 5 steps): 9 s on 16 vCPUs (AMD EPYC).", "r²SCAN single point with band energies (18 atoms, 75 k-points, bands at 44 k-points): 9 s on 16 vCPUs (AMD EPYC).", "r²SCAN single point with band energies (18 atoms, 75 k-points, bands at 15 k-points): 16 s on 4 vCPUs (AMD EPYC).", "Together these used 9.9 vCPU-minutes."]}}